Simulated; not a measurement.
{"formula": "W5Mo", "space_group": "Cmmm", "property": "plasma frequency and Fermi velocity", "method": {"name": "r²SCAN", "program": "The DFT code and BoltzTraP2 26.3.1", "known_error": "In our tests on 28 metals, its plasma frequencies missed the measured ones by 13% in the median and were mostly too high, most of all in the magnets Fe and FeSn, at 1.7 and 2.6 times the measured."}, "notes": ["BoltzTraP2 interpolated the bands from 6591 irreducible k-points. The sums over the Fermi surface are at 300 K, without spin–orbit coupling. The plasma frequency is Drude's, unscreened. All electrons are taken to have one mean free path λ, which isn't calculated. Correlations that make electrons heavier are left out."], "structure": {"cell": {"a": 4.478, "b": 13.426, "c": 3.167}, "sites": [["W", "2a", 0, 0, 0], ["W", "4i", 0, 0.3336, 0], ["W", "4j", 0, 0.1667, 0.5], ["Mo", "2c", 0.5, 0, 0.5]], "relaxed_in": "r²SCAN", "starting_structure": "a calculated one from the Alexandria database"}, "values": {"plasma_frequency_eV": 7.14, "rms_fermi_velocity_1e5_m_per_s": 8.8, "resistivity_times_mean_free_path_1e-16_ohm_m2": 9.07, "lowest_plasma_frequency_eV": 6.99, "highest_plasma_frequency_eV": 7.22, "resistivity_times_mean_free_path_along_best_axis_1e-16_ohm_m2": 8.75, "resistivity_times_mean_free_path_along_worst_axis_1e-16_ohm_m2": 9.75}, "ground_state": {"method": "r²SCAN", "program": "dft", "energy_above_hull_meV_per_atom": 2, "magnetic_order": "none"}, "notes_on_the_results": {"notes": ["The plasma frequency is 7.22 eV along a, 7.20 along c and 6.99 along b, with a root mean square of 7.14. On their own k-mesh, these sums have 0.40 states per eV and atom at the Fermi level.", "The resistivity times λ is 8.75 × 10⁻¹⁶ Ω m² along a, 8.78 along c and 9.75 along b, with a harmonic mean of 9.07."]}, "run_times": {"this_property": ["r²SCAN single point with band energies, 5 runs (6 atoms, 432 k-points): from 13 s (bands at 149 k-points) to 20 s (bands at 320 k-points) on 4 vCPUs (AMD EPYC), summing to 90 s.", "r²SCAN single point with band energies, 9 runs (6 atoms, 432 k-points): from 7 s (bands at 342 k-points) to 18 s (bands at 1,319 k-points) on 16 vCPUs, summing to 1.8 min.", "BoltzTraP2, band interpolation and Boltzmann transport, 4 runs (6 atoms): from 15 s (9 bands, 149 irreducible k-points) to 41 s (10 bands, 2,356 irreducible k-points) on 4 vCPUs (AMD EPYC), summing to 97 s.", "BoltzTraP2, band interpolation and Boltzmann transport (6 atoms, 10 bands, 6,591 irreducible k-points): 2.3 min on 32 vCPUs (Intel Xeon).", "Together these used 1.9 vCPU-hours."]}}